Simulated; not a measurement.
{"formula": "Cu2HgSiSe4", "space_group": "I-42m", "property": "elastic stiffness", "method": {"name": "r²SCAN, from the stresses under strains of about 1% with the atoms relaxed, at 0 K", "program": "dft", "known_error": "In our tests of r²SCAN on semiconductors and insulators without moments, the bulk modulus was typically 6% from the measured one (167 crystals), and the shear modulus 4%, mostly too high (57)."}, "notes": ["The constants are the independent ones, in Voigt's notation, with x along a and y in the plane of a and b.", "The first three moduli are a polycrystal's, as Hill's means of Reuss's and Voigt's bounds, and they give the sound speeds and the Debye temperature. The hydrostatic bulk modulus is a single crystal's, in the limit of zero pressure. The minimum conductivity is Cahill's estimate of what vibrations alone would carry in the same solid fully disordered, at high temperature, and isn't the crystal's.", "An elastically stable crystal can still have unstable vibrations.", "The values leave out spin–orbit coupling.", "The remaining notes are on the crystal's structure and ground state.", "The ground state's two gaps alone don't show whether spin–orbit coupling has inverted the bands.", "r²SCAN puts Cu's and Ag's filled d levels too high, so such a compound's gap is typically 0.6 to 1.1 eV too narrow, and can close."], "structure": {"cell": {"a": 5.754, "c": 10.88}, "sites": [["Cu", "4d", 0, 0.5, 0.25], ["Hg", "2a", 0, 0, 0], ["Si", "2b", 0, 0, 0.5], ["Se", "8i", 0.2211, 0.2211, 0.3674]], "relaxed_in": "r²SCAN", "starting_structure": "a calculated one from the Alexandria database"}, "values": {"bulk_modulus_GPa": 66.6, "shear_modulus_GPa": 25.7, "young_modulus_GPa": 68.3, "poisson_ratio": 0.33, "elastically_stable": true, "elastic_constants_GPa": {"C11": 90.1, "C12": 56.6, "C13": 56.0, "C33": 82.6, "C44": 35.0, "C66": 37.5}, "density_g_per_cm3": 6.19, "hydrostatic_bulk_modulus_GPa": 66.6, "bulk_modulus_bounds_GPa": [66.6, 66.6], "shear_modulus_bounds_GPa": [23.6, 27.8], "universal_anisotropy_index": 0.89, "bulk_over_shear_modulus": 2.59, "young_moduli_along_x_y_z_GPa": [45.5, 45.5, 39.8], "linear_compressibilities_along_x_y_z_per_TPa": [4.55, 4.55, 5.94], "longitudinal_sound_speed_km_per_s": 4.04, "transverse_sound_speed_km_per_s": 2.04, "mean_sound_speed_km_per_s": 2.28, "debye_temperature_K": 241, "minimum_lattice_thermal_conductivity_W_per_m_K": 0.57}, "measured": ["Measured on Cu2HgSiSe4 (wurtz-stannite, Pmn21): density 6.248 g/cm³ (300 K, X-ray)."], "ground_state": {"method": "r²SCAN", "program": "dft", "energy_above_hull_meV_per_atom": 0, "magnetic_order": "none"}, "run_times": {"this_property": ["r²SCAN relaxation in a fixed cell for the elastic constants, 5 runs (8 atoms, 12×12×12 k-mesh): from 31 s (1 step) to 4.4 min (7 steps) on 16 vCPUs (AMD EPYC), summing to 12 min.", "r²SCAN single point for the elastic constants (8 atoms, 12×12×12 k-mesh): 18 s on 16 vCPUs (AMD EPYC).", "Together these used 3.2 vCPU-hours."]}}